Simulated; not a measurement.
{"material": "HfO2 with Si on 6.25% of the cation sites and uncompensated vacancies on 1.56% of the O sites, stress-free", "series": ["HfO2 with 2 Si on cation sites and n uncompensated anion vacancies, in a cell of 32 formula units, stress-free: the number n changes", "Fluorite oxides with 2 Si on cation sites and 1 uncompensated anion vacancy, in a cell of 32 formula units, stress-free: the host changes", "HfO2 with n Si on cation sites and 1 uncompensated anion vacancy, in a cell of 32 formula units, stress-free: the number n changes", "HfO2 with 2 X on cation sites and 1 uncompensated anion vacancy, in a cell of 32 formula units, stress-free: the element X changes"], "method": "Plane-wave PAW DFT in our DFT code, with static nuclei, in a neutral periodic cell of 32 formula units, Hf30Si2O63. Structures were searched with the learned potential PET-MAD, which also proposed the steps, and relaxed on r²SCAN+rVV10's forces at the k-point (¼, ¼, ¼). Values in r²SCAN, PBEsol and LDA are each relaxed again in that functional, on its own lattice, and HSE06's are single points on the r²SCAN+rVV10 structures. Energies, gaps and charges are taken on four k-points that include Γ, after a search for lower electronic states, which also tries spin in the main method, and in the others if the gap is narrow. A gap is between the last filled and the first empty level there, a defect's included. The smooth cutoff is centred at 570 eV, or 510 eV in HSE06. The cell's edges are free and its angles held, but for the monoclinic phase's own. The polar phase's long axis is a, its polar and spacer layers alternate along b, and its polar axis is c. Space groups are those of the pure oxides. Each phase was tested for a plateau by relaxing its atoms further, towards 0.001 eV/Å, and then its cell if they moved, and any fall of over 0.5 meV per formula unit was kept. The cations are in one fixed quasi-random arrangement. Coordinations are Hoppe's effective ones, with their weighted bond lengths. Uncompensated vacancies were put in one at a time, and r²SCAN+rVV10 tried each on every distinct site of each stress-free phase. The search for the tetragonal phase leans against forms in which Hf and Zr lose their eighth bond, and of two searches for a sevenfold phase, one that keeps it whole is preferred to one that half collapses. Two cells' levels are lined up by the mean electrostatic potential at their O atoms. There is no vibrational, surface or interface energy.", "known_errors": ["The checks against measurements give mean differences, for r²SCAN+rVV10 unless another method is named. Our marks were set beforehand. A value's is in brackets, and changes between compositions or stresses have to be within 50% of their size, with 80% going the right way.", "The polar phase's lattice constants, against measured ones of HfO2 with Ce, Y or Zr and of ZrO2: 0.6% off on 16 values (mark 1%). This met our marks.", "The HSE06 gap, against a film of Hf0.5Zr0.5O2: 6% too high on 1 value (mark 10%). This met our marks.", "The tetragonal phase's energy over the monoclinic's at 0 K, against the heats of that change in hot HfO2 and ZrO2: 28% too high on 2 values (mark 30%); the change is 98% off. This missed our marks.", "Whether the dopants with which one lab found a high remanent polarisation (Y, La, Sr, Ba, Nd, Sm and Er) favour polar over monoclinic HfO2, at 6.25%, more than those with a low one (Al, Ga, In, Mg, Co and Ni): 42 of 42 pairs go the right way. This met our marks. The order within either group wasn't tested.", "Which way HfO2's phases move with more Y, Sr, Ba, Mg or Ce, against experiment: 5 of 6 go the right way. This met our marks. The wrong one is Mg's.", "Other dopants weren't checked, nor the effects of vacancies or strain.", "VASP's r²SCAN+rVV10 differs by 6% on 23 energies (of 36 meV per formula unit on average).", "In undoped crystals, on 33 energies (of 47 meV per formula unit on average), the differences from the RPA are 6% for r²SCAN+rVV10, 33% for r²SCAN, 13% for PBEsol, 35% for LDA and 50% for HSE06.", "A doped cell's stress-free phases are searched twice, the second time harder. So a lower form may remain.", "Another quasi-random arrangement of the dopants changed 84 energies between phases by 24% on average, and 28 meV per formula unit at most."], "doubts": ["Some of these results are doubtful; see the notes after them."], "energy_over_the_polar_phase_meV_per_formula_unit": {"monoclinic (P2₁/c)": {"r²SCAN+rVV10": -46.2, "r²SCAN": -64.0, "PBEsol": -59.8, "LDA": -46.6, "HSE06": -73.9, "methods_agree_on_the_sign": "yes"}, "antipolar orthorhombic (Pbca)": {"r²SCAN+rVV10": 4.6, "r²SCAN": 6.9, "PBEsol": 3.9, "LDA": 2.0, "HSE06": 7.7, "methods_agree_on_the_sign": "too close to tell"}, "tetragonal (P4₂/nmc)": {"r²SCAN+rVV10": -5.7, "r²SCAN": -6.0, "PBEsol": 1.2, "LDA": -1.0, "HSE06": -9.8, "methods_agree_on_the_sign": "too close to tell"}, "non-polar orthorhombic (Pbcn)": {"r²SCAN+rVV10": 48.8, "r²SCAN": 19.3, "PBEsol": 49.0, "HSE06": 5.7, "methods_agree_on_the_sign": "yes among these, but there is no value in LDA"}}, "lowest_of_these": {"r²SCAN+rVV10": "monoclinic", "r²SCAN": "monoclinic", "PBEsol": "monoclinic", "LDA": "monoclinic", "HSE06": "monoclinic"}, "changes": {"from": "HfO2 with Si on 6.25% of the cation sites, stress-free", "the monoclinic (P2₁/c) phase's energy over the polar phase's, in meV per formula unit": {"r²SCAN+rVV10": -4.8, "r²SCAN": -6.1, "PBEsol": -6.6, "LDA": -3.5, "HSE06": -6.2, "methods_agree_on_the_sign": "yes"}, "the antipolar orthorhombic (Pbca) phase's energy over the polar phase's, in meV per formula unit": {"r²SCAN+rVV10": -7.1, "r²SCAN": -13.0, "PBEsol": -10.5, "LDA": -6.8, "HSE06": -15.9, "methods_agree_on_the_sign": "yes"}, "the tetragonal (P4₂/nmc) phase's energy over the polar phase's, in meV per formula unit": {"r²SCAN+rVV10": 7.6, "r²SCAN": 5.7, "PBEsol": 6.6, "LDA": 9.3, "HSE06": 4.4, "methods_agree_on_the_sign": "yes", "note": "In the other case the tetragonal cell has lost many of its eighth bonds."}, "the non-polar orthorhombic (Pbcn) phase's energy over the polar phase's, in meV per formula unit": {"r²SCAN+rVV10": 24.8, "r²SCAN": 26.4, "PBEsol": 25.3, "HSE06": 30.3, "methods_agree_on_the_sign": "yes among these, but there is no value in LDA", "note": "The other case's record lists a doubt on this."}, "the polar phase's gap, in eV": {"r²SCAN+rVV10": -3.14, "r²SCAN": -3.15, "PBEsol": -2.97, "LDA": -3.04, "HSE06": -3.63, "methods_agree_on_the_sign": "yes"}, "the polar phase's last filled and first empty levels, in eV": {"HSE06": [3.6, -0.03]}}, "phases": {"polar orthorhombic (Pca2₁)": {"search": "The last vacancy had 64 distinct sites, and r²SCAN+rVV10 refined 6.", "r²SCAN+rVV10": {"a_b_c_A": [5.25, 4.984, 5.0], "volume_per_cation_site_A3": 32.71, "by_element": {"Si": {"coordination": 5.3, "bond_A": 1.799, "bader_charge_e": 3.3}, "Hf": {"coordination": 6.4, "bond_A": 2.119, "bader_charge_e": 2.69}, "O": {"coordination": 3.1, "bond_A": 2.082, "bader_charge_e": -1.38}}, "mean_anion_shifts_from_fluorite_A": {"tetragonal_along_a": 0.393, "polar_along_c": 0.241, "antipolar_along_c": 0.279}, "rms_shift_from_the_pure_phase_A": 0.18}, "r²SCAN": {"a_b_c_A": [5.272, 4.996, 5.016]}, "PBEsol": {"a_b_c_A": [5.244, 4.984, 4.998]}, "LDA": {"a_b_c_A": [5.191, 4.945, 4.954]}, "gap_eV": {"r²SCAN+rVV10": 1.77, "r²SCAN": 1.79, "PBEsol": 1.36, "LDA": 1.25, "HSE06": 2.46}, "lowest_sites_found": [{"what": "anion vacancy", "bonded_sites": ["Hf", "Hf", "Hf", "Si"], "nearest_dopant_A": 2.2}]}, "monoclinic (P2₁/c)": {"search": "The last vacancy had 64 distinct sites, and r²SCAN+rVV10 refined 6.", "r²SCAN+rVV10": {"a_b_c_A": [5.316, 5.096, 5.091], "angles_deg": [90.0, 90.0, 99.5], "volume_per_cation_site_A3": 34.01, "by_element": {"Si": {"coordination": 3.9, "bond_A": 1.758, "bader_charge_e": 2.62}, "Hf": {"coordination": 6.5, "bond_A": 2.114, "bader_charge_e": 2.72}, "O": {"coordination": 3.1, "bond_A": 2.081, "bader_charge_e": -1.38}}}, "r²SCAN": {"a_b_c_A": [5.335, 5.113, 5.102], "angles_deg": [90.0, 90.0, 99.6]}, "PBEsol": {"a_b_c_A": [5.307, 5.094, 5.1], "angles_deg": [90.0, 90.0, 99.8]}, "LDA": {"a_b_c_A": [5.254, 5.049, 5.06], "angles_deg": [90.0, 90.0, 99.8]}, "gap_eV": {"r²SCAN+rVV10": 3.22, "r²SCAN": 3.21, "PBEsol": 2.76, "LDA": 2.66, "HSE06": 4.05}, "last_filled_and_first_empty_levels'_shifts_from_the_polar_phase_eV": {"HSE06": [-1.75, -0.16]}, "lowest_sites_found": [{"what": "anion vacancy", "bonded_sites": ["Hf", "Hf", "Si"], "nearest_dopant_A": 2.1}]}, "antipolar orthorhombic (Pbca)": {"search": "The last vacancy had 32 distinct sites, and r²SCAN+rVV10 refined 6.", "r²SCAN+rVV10": {"a_b_c_A": [5.199, 4.98, 5.053], "volume_per_cation_site_A3": 32.71, "by_element": {"Si": {"coordination": 3.7, "bond_A": 1.77, "bader_charge_e": 2.55}, "Hf": {"coordination": 6.7, "bond_A": 2.128, "bader_charge_e": 2.73}, "O": {"coordination": 3.2, "bond_A": 2.095, "bader_charge_e": -1.38}}}, "r²SCAN": {"a_b_c_A": [5.211, 4.996, 5.068]}, "PBEsol": {"a_b_c_A": [5.197, 4.981, 5.05]}, "LDA": {"a_b_c_A": [5.154, 4.94, 4.996]}, "gap_eV": {"r²SCAN+rVV10": 2.56, "r²SCAN": 2.55, "PBEsol": 2.19, "LDA": 2.05, "HSE06": 3.32}, "last_filled_and_first_empty_levels'_shifts_from_the_polar_phase_eV": {"HSE06": [-1.17, -0.3]}, "lowest_sites_found": [{"what": "anion vacancy", "bonded_sites": ["Hf", "Hf", "Si"], "nearest_dopant_A": 2.0}]}, "tetragonal (P4₂/nmc)": {"search": "The last vacancy had 64 distinct sites, and r²SCAN+rVV10 refined 6.", "r²SCAN+rVV10": {"a_b_c_A": [5.177, 5.038, 5.023], "volume_per_cation_site_A3": 32.75, "by_element": {"Si": {"coordination": 4.0, "bond_A": 1.67, "bader_charge_e": 3.31}, "Hf": {"coordination": 6.4, "bond_A": 2.125, "bader_charge_e": 2.69}, "O": {"coordination": 3.0, "bond_A": 2.065, "bader_charge_e": -1.39}}, "rms_shift_from_the_pure_phase_A": 0.29, "share_of_Hf_and_Zr_with_eight_bonds_of_those_that_vacancies_allow": 0.61}, "r²SCAN": {"a_b_c_A": [5.201, 5.052, 5.032]}, "PBEsol": {"a_b_c_A": [5.171, 5.038, 5.022]}, "LDA": {"a_b_c_A": [5.113, 4.994, 4.984]}, "gap_eV": {"r²SCAN+rVV10": 1.85, "r²SCAN": 1.86, "PBEsol": 1.51, "LDA": 1.42, "HSE06": 2.53}, "last_filled_and_first_empty_levels'_shifts_from_the_polar_phase_eV": {"HSE06": [-0.37, -0.3]}, "lowest_sites_found": [{"what": "anion vacancy", "bonded_sites": ["Hf", "Hf", "Hf", "Hf"], "nearest_dopant_A": 4.1}]}, "non-polar orthorhombic (Pbcn)": {"search": "The last vacancy had 32 distinct sites, and r²SCAN+rVV10 refined 6.", "r²SCAN+rVV10": {"a_b_c_A": [5.534, 4.918, 5.101], "volume_per_cation_site_A3": 34.7, "by_element": {"Si": {"coordination": 5.4, "bond_A": 1.785, "bader_charge_e": 3.32}, "Hf": {"coordination": 5.7, "bond_A": 2.081, "bader_charge_e": 2.69}, "O": {"coordination": 2.8, "bond_A": 2.046, "bader_charge_e": -1.39}}}, "r²SCAN": {"a_b_c_A": [5.616, 4.9, 5.135]}, "PBEsol": {"a_b_c_A": [5.547, 4.916, 5.102]}, "gap_eV": {"r²SCAN+rVV10": 2.07, "r²SCAN": 2.08, "PBEsol": 1.7, "HSE06": 2.73}, "last_filled_and_first_empty_levels'_shifts_from_the_polar_phase_eV": {"HSE06": [-0.56, -0.29]}, "lowest_sites_found": [{"what": "anion vacancy", "bonded_sites": ["Hf", "Hf", "Hf"], "nearest_dopant_A": 3.7}]}}, "r²SCAN+rVV10_structure_of_the_polar_phase": {"cell_A": [[10.499, 0.0, 0.0], [0.0, 9.969, 0.0], [0.0, 0.0, 10.0]], "fractional_positions": {"Si": "0.0288 0.9858 0.0041; 0.2151 0.4968 0.2681", "Hf": "0.0177 0.0107 0.5001; 0.9865 0.2309 0.2332; 0.9750 0.2372 0.7573; 0.0246 0.5065 0.0062; 0.0080 0.5003 0.5002; 0.9864 0.7507 0.2591; 0.9838 0.7446 0.7505; 0.2362 0.0120 0.2437; 0.2266 0.0038 0.7606; 0.2745 0.2653 0.0193; 0.2632 0.2394 0.5013; 0.2296 0.5102 0.7433; 0.2727 0.7359 0.0029; 0.2592 0.7346 0.4881; 0.5113 0.0117 0.0006; 0.5120 0.0083 0.5008; 0.4914 0.2521 0.2564; 0.4779 0.2449 0.7495; 0.5275 0.5157 0.9939; 0.5151 0.5054 0.4984; 0.4871 0.7421 0.2501; 0.4780 0.7437 0.7417; 0.7327 0.0065 0.2439; 0.7327 0.0167 0.7503; 0.7653 0.2374 0.9864; 0.7677 0.2392 0.4944; 0.7429 0.5041 0.2473; 0.7364 0.5129 0.7472; 0.7723 0.7509 0.9992; 0.7619 0.7438 0.5019", "O": "0.1422 0.1440 0.1161; 0.1166 0.1436 0.3724; 0.1337 0.1430 0.6305; 0.0601 0.0967 0.8760; 0.0798 0.4052 0.1882; 0.1862 0.4097 0.4197; 0.0650 0.4070 0.6745; 0.1786 0.3998 0.9157; 0.1741 0.6101 0.1325; 0.1099 0.6263 0.3658; 0.1289 0.6450 0.6207; 0.1164 0.6467 0.8810; 0.0650 0.9094 0.1586; 0.1697 0.8969 0.4073; 0.0681 0.9048 0.6696; 0.1765 0.9092 0.9423; 0.3923 0.1233 0.1316; 0.3628 0.1017 0.3777; 0.3814 0.1043 0.6294; 0.3455 0.1216 0.8817; 0.3157 0.3744 0.1931; 0.4346 0.3339 0.4368; 0.3159 0.3446 0.6752; 0.4370 0.3476 0.9326; 0.4168 0.6340 0.1027; 0.3436 0.5961 0.3469; 0.3788 0.6057 0.6103; 0.3662 0.6051 0.8644; 0.3211 0.8490 0.1745; 0.4278 0.8338 0.4314; 0.3090 0.8402 0.6735; 0.4261 0.8529 0.9143; 0.6415 0.1450 0.1233; 0.6157 0.1420 0.3726; 0.6310 0.1492 0.6224; 0.6047 0.1448 0.8743; 0.5732 0.4120 0.1749; 0.6804 0.4038 0.4224; 0.5655 0.4139 0.6803; 0.6903 0.4119 0.9221; 0.6566 0.6405 0.1222; 0.6115 0.6392 0.3723; 0.6305 0.6445 0.6213; 0.6187 0.6562 0.8708; 0.5667 0.9088 0.1740; 0.6780 0.9084 0.4245; 0.5652 0.9119 0.6775; 0.6863 0.9206 0.9348; 0.9043 0.0899 0.0875; 0.8687 0.1016 0.3619; 0.8803 0.1009 0.6243; 0.8261 0.3353 0.1722; 0.9330 0.3353 0.4187; 0.8192 0.3491 0.6644; 0.9363 0.3400 0.9318; 0.9056 0.6121 0.1298; 0.8608 0.6076 0.3780; 0.8833 0.6095 0.6258; 0.8692 0.6123 0.8784; 0.8186 0.8385 0.1847; 0.9293 0.8417 0.4332; 0.8142 0.8406 0.6852; 0.9380 0.8639 0.9315"}}, "notes_on_the_results": {"doubts": ["The cell that is listed as tetragonal is so only on average. It has distorted with the cell's own period, and only 61% of the Hf and Zr that could have eight bonds keep them. An undistorted tetragonal phase would lie higher.", "In LDA, the Pbcn phase relaxed to a structure nearer to the polar phase. It ended 0.17 Å rms from the pure polar phase, with 0 atoms over 0.7 Å from its sites, and 16% of the way to the Pbcn phase."]}, "run_times": ["one phase's search with PET-MAD, and its r²SCAN+rVV10 relaxations in our DFT code, 5 runs (96 atoms): 229 to 544 s each on 4 vCPUs (AMD EPYC).", "one phase's search with PET-MAD, and its r²SCAN+rVV10 relaxations in our DFT code, 5 runs (96 atoms): 185 to 500 s each on 8 vCPUs (AMD EPYC).", "r²SCAN+rVV10 single points in our DFT code with a vacancy on each distinct site, and relaxations with steps from PET-MAD, 5 runs (95 atoms): 2,298 to 3,465 s each on 8 vCPUs (AMD EPYC).", "tighter r²SCAN+rVV10 relaxations of the phases in our DFT code, 5 runs (95 atoms): 109 to 202 s each on 8 vCPUs (AMD EPYC, Intel Xeon).", "r²SCAN+rVV10 single points in our DFT code, with a search for lower electronic states and Bader charges (95 atoms): 1,899 s on 16 vCPUs (AMD EPYC).", "the phases, bands and saddle relaxed again in r²SCAN, in our DFT code, with steps from PET-MAD (95 atoms): 5,216 s on 8 vCPUs (AMD EPYC).", "tighter r²SCAN relaxations of the phases in our DFT code (95 atoms): 359 s on 8 vCPUs (AMD EPYC).", "r²SCAN single points in our DFT code, with a search for lower electronic states (95 atoms): 582 s on 16 vCPUs (AMD EPYC).", "the phases, bands and saddle relaxed again in PBEsol, in our DFT code, with steps from PET-MAD (95 atoms): 3,403 s on 8 vCPUs (AMD EPYC).", "tighter PBEsol relaxations of the phases in our DFT code (95 atoms): 286 s on 8 vCPUs (Intel Xeon).", "PBEsol single points in our DFT code, with a search for lower electronic states (95 atoms): 132 s on 16 vCPUs (AMD EPYC).", "the phases, bands and saddle relaxed again in LDA, in our DFT code, with steps from PET-MAD (95 atoms): 6,212 s on 8 vCPUs (AMD EPYC).", "tighter LDA relaxations of the phases in our DFT code (95 atoms): 193 s on 8 vCPUs (AMD EPYC).", "LDA single points in our DFT code, with a search for lower electronic states (95 atoms): 108 s on 16 vCPUs (AMD EPYC).", "HSE06 single points in our DFT code, with a search for lower electronic states (95 atoms): 71 s on one H200.", "r²SCAN+rVV10 single points in our DFT code, with a search for lower electronic states (95 atoms): 187 s on 16 vCPUs (Intel Xeon).", "HSE06 single points in our DFT code, with a search for lower electronic states, 2 runs (95 atoms): 19 to 85 s each on one H100."]}